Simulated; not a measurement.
{"formula": "Zr(PO4)F", "space_group": "C2/c", "property": "point defect", "of": {"defect": "interstitial H"}, "method": {"name": "r²SCAN supercell at one k-point, searched from several starting structures in PBEsol, relaxed in VASP, given its energies by single points in our DFT code, corrected for its size, and set against HSE06's band edges", "program": "VASP 6.6.1 for the supercells' structures, with our DFT code for their energies, our DFT code for the band edges and the permittivity, and pydefect 0.10.1 for the correction", "known_error": "Hydrogen's levels were 0.07 eV from measured ones on average in eight semiconductors, though in wide gaps it came out deep where a shallow state is also seen; formation energies were 0.5 eV off for Schottky and Frenkel pairs, nearly all in halides, and a like calculation of neutral oxygen vacancies was 0.8 eV off. All those tests but the oxygen vacancies' had VASP's energies for the supercells, and not our DFT code's. The cells weren't relaxed again in our DFT code, which would usually change the energies only slightly."}, "notes": ["Charges from +1 to −1 were calculated, in a supercell of 70 atoms whose images lie 10.7 Å apart. There, at one mean-value k-point, away from Γ, VASP relaxed eleven defect structures with PBEsol, and then, with r²SCAN, the best at each charge that the defect held. A relaxation stops, often at its first step in the second functional, once it is predicted to gain under 4 meV more in the first or 8 meV in the second, and that gain is counted. One that runs out of steps may have up to 50 meV left. The size correction (after Kumagai and Oba) uses a static permittivity of 7.9 to 10.6 by axis.", "Only its likeliest places were calculated, so a lower one may have been missed. Only the nearest neighbours are listed, so longer bonds may be left out. HSE06 often makes so wide a gap too narrow, by a few tenths of an eV or, in the widest, by over 2 eV, so levels may lie further from one edge or both than is given, and one just inside the true gap may be missed. The edges' error also passes into the formation energies of charged states, and of those with a shallow or localised carrier.", "The remaining notes are on the crystal's structure and ground state.", "The gap in r²SCAN is typically 20 to 30% too narrow, by our tests."], "values": {"host_band_gap_eV": 6.13, "stable_charges": [1, -1], "transition_levels": [{"charges": "+1/-1", "above_valence_band_eV": 4.28, "below_conduction_band_eV": 1.86}], "formation_energy_with_fermi_level_at_valence_band_top_eV": {"+1": -2.43, "-1": 6.13}, "formation_energy_with_fermi_level_in_mid_gap_eV": 0.64, "growth_for_these_energies": {"favours_the_defect": "most", "chemical_potentials_from_elements_at_0_K_eV": {"H": -0.71}, "in_equilibrium_with": ["H₂ gas at 1000 K and 1 bar"]}}, "structure": {"cell": {"a": 7.717, "b": 7.373, "c": 7.715, "beta": 117.81}, "sites": [["Zr", "4c", 0.25, 0.25, 0], ["P", "4e", 0, 0.1303, 0.25], ["O", "8f", 0.0978, 0.2494, 0.1585], ["O", "8f", 0.1553, 0.0084, 0.408], ["F", "4e", 0, 0.6632, 0.25]], "relaxed_in": "r²SCAN", "starting_structure": "a guess, made by putting other elements into another crystal's structure, and relaxing or resizing it with learned potentials"}, "ground_state": {"method": "r²SCAN", "program": "our DFT code", "energy_above_hull_meV_per_atom": 7, "magnetic_order": "none"}, "notes_on_the_results": {"notes": ["Aligned by the mean electrostatic potential, HSE06's valence-band top lies 0.80 eV below r²SCAN's, and its conduction-band bottom 0.42 eV above r²SCAN's, whose gap is 4.91 eV with the supercell's settings. Unless it is said below, a deep level stays put while those edges move, so its depth changes by that edge's shift.", "The formation energies and levels are from single points in our DFT code with r²SCAN, at the same k-point, on the structures that VASP relaxed: the perfect cell's and the defect's at charges of +1, 0 and −1, and also as the trapped electron distorts it. The elements' energies are our DFT code's too, as the chemical potentials are. The structures, the spins, the orbitals that decide which states count and the relaxation that follows a capture are VASP's. So are r²SCAN's own gap and band edges above.", "The level (+1/−1) takes more than one electron at once (negative U), and there the charge 0 lies 0.21 eV higher with its electron self-trapped (and its self-interaction taken out).", "At a charge of +1, it has 1 O at 1.02 Å. At a charge of −1, it has 2 Zr at 1.98 Å, 1 F at 2.16 Å and 3 O at 2.39 Å, and one F atom has moved 0.9 Å away from it.", "The following capture's numbers are only for information, and aren't settled, since one of its two states is never stable. At a charge of 0 the defect can capture a hole from the valence-band top, which frees 4.49 eV. The atoms then move, by 2.0 amu^½ Å in mass-weighted distance, and give 1.20 eV to phonons, so the emission peaks at 3.29 eV. Of that relaxation, 0.44 eV is the correction for the cell's size, mostly for the ions' polarisation beyond it. The motion and its forces are only those within the cell. By the forces that set off that motion, the phonons' mean energy is 89 meV, and so the Huang–Rhys factor is 14. That makes the band 0.77 eV wide at half its height in the cold, and 0.79 eV at 300 K. The two states' parabolas cross 2.3 eV up, which is the classical barrier to capture without light. Any error in HSE06's gap passes into these energies. This capture is at the level (+1/0), 4.49 eV above the valence-band top and 1.64 eV below the conduction-band bottom. That isn't among the levels above, since the state at a charge of 0 misses being stable by 0.21 eV where it comes nearest. In that state the electron traps itself. 89% of its orbital is on one Zr. The Zr's 4 bonds to O, of 1.96 to 2.33 Å, lengthen by between 0.02 and 0.16 Å, and its 2 bonds to F, of 2.07 to 2.09 Å, lengthen by between 0.09 and 0.14 Å.", "With the Fermi level at the valence-band top, the formation energy is 2.06 eV at a charge of 0. By these runs that charge is never stable.", "H₂ is taken as no richer than at 1000 K and 1 bar, and all else is at 0 K. Steam and hydrogen's other gaseous compounds are counted only as solids at 0 K, so in a crystal that hydrogen reduces easily the true formation energy is higher. With the Fermi level less than 2.43 eV above the valence-band top its energy is below zero, so it would form until it had pushed the Fermi level back."]}, "run_times": {"this_property": ["Our DFT code, r²SCAN single point (14 atoms, 45 k-points): 8 s on 4 vCPUs (Intel Xeon).", "Our DFT code, HSE06 single point with band energies (14 atoms, 45 k-points, bands at 5 k-points): 53 s on 16 vCPUs (Intel Xeon).", "Our DFT code, r²SCAN single point with band energies (14 atoms, 96 k-points, bands at 4 k-points): 11 s on 4 vCPUs (Intel Xeon).", "Our DFT code, r²SCAN DFPT Γ-point phonons, permittivity and Born charges with their ground state (14 atoms, 45 k-points, further k-points of its own for the field's response): 35 s on 16 vCPUs (Intel Xeon).", "pydefect, finite-size charge corrections, 17 runs: 2 to 4 s each on 4 vCPUs, summing to 46 s.", "Our DFT code, r²SCAN single point, 5 runs (1 k-point): from 13 s (71 atoms, charged cell) to 45 s (70 atoms) on 4 vCPUs (Intel Xeon), summing to 2.0 min.", "Our DFT code, r²SCAN single point with band energies (14 atoms, 96 k-points, bands at 15 k-points): 14 s on 4 vCPUs (Intel Xeon).", "Its runs, timed or not, include those on the perfect crystal, and any on an element, but not those behind its hull of competing phases."]}}